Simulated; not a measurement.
{"formula": "LiCo5Al6", "space_group": "Cmmm", "property": "plasma frequency and Fermi velocity", "method": {"name": "r²SCAN", "program": "The DFT code and BoltzTraP2 26.3.1", "known_error": "In our tests on 28 metals, its plasma frequencies missed the measured ones by 13% in the median and were mostly too high, most of all in the magnets Fe and FeSn, at 1.7 and 2.6 times the measured."}, "notes": ["BoltzTraP2 interpolated the bands from 261 irreducible k-points. The sums over the Fermi surface are at 300 K, without spin–orbit coupling. The plasma frequency is Drude's, unscreened. All electrons are taken to have one mean free path λ, which isn't calculated. Correlations that make electrons heavier are left out.", "These are the figures of the magnetic order that is given, and can change much with that order.", "The remaining notes are on the crystal's structure and ground state.", "r²SCAN puts the magnetic metals Cr, Fe and Co too low in energy beside many of their compounds, so one that has been made can seem unstable, most of all where that element is among its competing phases.", "r²SCAN can give a metal moments that are too large, or that the real one lacks, and can choose the wrong order."], "caution": "The crystal's structure or ground state is in some doubt; see the notes after the results.", "structure": {"cell": {"a": 4.074, "b": 12.243, "c": 5.608}, "sites": [["Li", "2a", 0, 0, 0], ["Co", "2d", 0, 0, 0.5], ["Co", "4i", 0, 0.3336, 0], ["Co", "4j", 0, 0.3351, 0.5], ["Al", "4l", 0, 0.5, 0.2544], ["Al", "8n", 0, 0.1699, 0.2535]], "relaxed_in": "r²SCAN", "starting_structure": "a calculated one from the Alexandria database"}, "values": {"plasma_frequency_eV": 4.06, "rms_fermi_velocity_1e5_m_per_s": 4.68, "resistivity_times_mean_free_path_1e-16_ohm_m2": 14.5, "lowest_plasma_frequency_eV": 2.67, "highest_plasma_frequency_eV": 4.98, "resistivity_times_mean_free_path_along_best_axis_1e-16_ohm_m2": 9.83, "resistivity_times_mean_free_path_along_worst_axis_1e-16_ohm_m2": 31.3, "spin_polarisation_of_current_percent": 12}, "ground_state": {"method": "r²SCAN", "program": "dft", "energy_above_hull_meV_per_atom": 35, "magnetic_order": "ferrimagnetic", "kind_of_order_is_decided_in_this_method": false}, "notes_on_the_results": {"notes": ["The plasma frequency is 4.98 eV along a, 4.19 along b and 2.67 along c, with a root mean square of 4.06.", "The resistivity times λ is 9.83 × 10⁻¹⁶ Ω m² along a, 13.8 along b and 31.3 along c, with a harmonic mean of 14.5.", "The mean plasma frequency is 3.04 eV for the majority spin and 2.70 eV for the minority spin, which add in squares. In these sums the two spins have 0.21 and 0.13 states per eV and atom, with root-mean-square velocities of 4.47 and 4.98 × 10⁵ m/s. With one relaxation time, the current's spin polarisation is 12%, in favour of the majority spin.", "The remaining notes are on the crystal's structure and ground state.", "The magnetic order is undecided, since the lowest states are too close to rank with confidence."]}, "run_times": {"this_property": ["r²SCAN single point with band energies, 3 runs (12 atoms, 576 k-points, spin-polarised): from 25 s (bands at 102 k-points) to 45 s (bands at 320 k-points) on 16 vCPUs (Intel Xeon), summing to 1.8 min.", "BoltzTraP2, band interpolation and Boltzmann transport, 2 runs (12 atoms, 12 bands): 5 s (102 irreducible k-points) and 7 s (261 irreducible k-points) on 4 vCPUs (AMD EPYC).", "Together these used 29 vCPU-minutes."]}}